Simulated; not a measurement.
{"material": "amorphous SiO₂/largely crystalline HfO₂ with an oxide layer of 75% Yb and 25% Mg", "family": "dipole layers between amorphous silica and largely crystalline hafnia", "design": {"dopant": "Mg", "codopant": "Yb", "share": 75}, "added_cations_1e14_per_cm2": {"Mg": 1.81, "Yb": 5.44}, "method": "Learned potentials made this structure. NEP89 quenched the two films, and PET-MAD relaxed them, and then, with every mass set to 25 u, melted the middle of the stack at 5000 K, held it at 3200 K for 4.5 ps, cooled it to 1400 K in 9 ps and then to 100 K, and relaxed it. r²SCAN in VASP at 420 eV (PAW, Γ point, dipole correction) then relaxed it for up to 12 steps, towards 0.12 eV/Å. Atoms tagged 0 stayed where the potentials put them, and those tagged 2 moved as one body. A threshold shift is the vacuum step of a blank, which is the same stack with a layer of HfO₂, less this stack's. The learned potential is poor for open 4f shells, so it melted Lu in place of Yb, and only the DFT relaxation tells the two apart. There Yb is trivalent, with its 4f electrons held in the core, so their levels are left out of the gap. Our DFT code has no PAW file of Eu, Gd or Yb with 4f in the core, so VASP calculated these cells. The undoped ones are our DFT code's.", "check_against_measurements": "This method missed its check: for six elements, differences between mean shifts were 0.32 V off, where 0.25 was allowed and predicting no change gives 0.44. That supports a large change's direction, and not its size. The other quantities are unchecked. No measured shift was compared for Yb.", "limits": "There is no silicon channel, gate metal or fixed charge, and the layer was put at the interface by hand. The potentials have no explicit long-range electrostatics. PET-MAD's energies favour large dipoles more than r²SCAN's do, so it probably exaggerates differences between layers. The slab's free faces can set its gap. The melt's height is fixed by an assumed volume for each oxide, which the added thickness mostly repeats.", "note": "This is one small glass. Its step scatters from glass to glass by 0.6 to 1.2 V, depending on the layer, so only the mean of many is a prediction. A state's shares are of its weight inside VASP's PAW spheres, and another division would give other shares.", "zero_of_the_shifts": "The blank only adds HfO₂ to HfO₂, which should shift nothing, yet its vacuum step lies 0.26 ± 0.05 V from that of the stack with no layer, for an unknown cause. So the zero of these shifts is unsure by about that much, and those from the blank were mostly more negative than the measured ones.", "threshold_shift_of_all_cells_V": {"mean": -0.277, "standard_error": 0.067, "cells": 126, "mean_from_the_stack_with_no_layer": -0.003}, "r2SCAN": {"vacuum_step_hafnia_less_silica_eV": -1.466, "slab_gap_eV": 3.82, "highest_filled_state_shares": {"O": 0.97, "Si": 0.01, "Hf": 0.0, "Yb": 0.02, "Mg": 0.0}, "lowest_empty_state_shares": {"O": 0.15, "Si": 0.0, "Hf": 0.84, "Yb": 0.02, "Mg": 0.0}, "threshold_shift_V": 0.038, "largest_force_left_eV_per_angstrom": 0.143, "dopants": {"Mg": {"effective_coordination_number": 4.79, "oxygen_bond_angstrom": 2.063, "share_of_its_oxygens_on_Si": 0.45, "share_of_its_oxygens_on_Hf": 0.73}, "Yb": {"effective_coordination_number": 5.75, "oxygen_bond_angstrom": 2.219, "share_of_its_oxygens_on_Si": 0.45, "share_of_its_oxygens_on_Hf": 0.68}}, "Si_O_Si_bridges": 41, "oxygens_on_one_Si": 14, "O_O_bonds": 0}, "structure_from_the_learned_potentials": {"cell_angstrom": [10.5, 10.5, 29.0], "elements": "O Si Si Si O O O Si O O O Si Si O Si O Si Si Si O Si O O Si O O O Si Si O O O O O Si O O Si O O Si O O O O Si O O Si O O O O Si O Si O O O Si Si O O Si O O O O O O O O O O O O O O O Hf O O O Hf O O O Hf O O Hf O Hf O O O O Hf O O O Hf O O Hf O O Hf Hf Hf O O O Hf O Hf O O O O O Hf Hf Hf Hf O O O Hf Hf O O Hf O O O Hf Hf Hf O Hf O O O Yb O Yb O Mg O Yb Mg O O O O O Yb O O Yb O Yb", "tags": "0011110000011011100100011010011000111010011111001101010011111000110111101221211111121212122121112112222112212112212122121212211112221222112122211111111111111111111", "positions_angstrom": [[3.377, 3.662, 6.168], [4.443, 4.417, 7.152], [6.91, 6.276, 9.348], [0.593, 9.502, 13.952], [7.494, 7.6, 13.286], [2.606, 7.234, 12.181], [4.053, 10.207, 8.617], [3.452, 9.07, 7.614], [10.32, 10.194, 5.982], [0.429, 7.787, 7.265], [9.6, 4.135, 7.479], [1.736, 4.594, 15.119], [4.699, 10.118, 10.148], [0.727, 4.237, 5.524], [5.699, 10.447, 14.609], [3.982, 0.834, 10.96], [1.033, 7.604, 11.79], [1.226, 7.245, 8.613], [0.24, 4.218, 8.598], [5.34, 6.709, 12.245], [5.361, 7.169, 7.096], [0.87, 9.965, 8.436], [9.397, 2.346, 5.491], [8.12, 9.088, 13.464], [0.667, 1.236, 10.35], [4.699, 8.564, 6.71], [7.69, 1.838, 11.232], [9.644, 3.925, 5.892], [10.428, 0.563, 9.112], [4.32, 8.644, 10.768], [8.988, 0.01, 9.707], [4.219, 6.012, 7.029], [7.773, 5.666, 8.124], [6.551, 6.678, 6.104], [0.724, 2.67, 11.074], [4.763, 3.369, 11.309], [10.408, 3.748, 10.113], [0.819, 9.331, 6.936], [1.377, 8.517, 15.01], [2.749, 7.837, 8.451], [1.814, 3.294, 6.371], [7.536, 6.991, 10.658], [5.15, 6.667, 16.154], [1.612, 5.94, 16.068], [6.835, 1.901, 17.694], [4.02, 7.166, 11.39], [6.019, 4.172, 6.759], [0.948, 5.666, 8.709], [7.77, 0.317, 10.777], [6.323, 10.283, 10.175], [9.992, 1.498, 7.858], [0.002, 6.633, 12.595], [1.41, 1.772, 5.96], [4.634, 4.519, 10.112], [2.364, 9.515, 6.486], [7.235, 5.285, 6.614], [3.197, 4.624, 14.515], [2.307, 2.978, 11.121], [0.82, 7.688, 10.165], [3.604, 2.208, 11.746], [6.967, 6.533, 12.153], [4.112, 3.984, 8.676], [5.928, 7.349, 8.624], [10.37, 1.303, 6.277], [6.175, 4.962, 9.945], [0.032, 2.834, 12.508], [1.483, 3.366, 7.969], [8.168, 9.894, 12.107], [1.503, 3.031, 15.667], [7.562, 5.079, 12.476], [3.792, 5.871, 10.409], [8.346, 4.826, 5.498], [4.938, 8.989, 14.882], [3.377, 5.513, 21.692], [10.376, 0.262, 21.689], [10.348, 6.751, 17.852], [6.876, 8.04, 21.502], [8.502, 3.23, 14.051], [6.728, 4.49, 17.626], [5.035, 5.706, 18.106], [5.067, 6.942, 19.817], [6.852, 7.044, 17.978], [8.788, 9.301, 19.075], [10.377, 4.039, 23.077], [3.546, 4.451, 17.7], [8.625, 2.745, 23.449], [8.865, 1.614, 15.903], [1.626, 1.376, 21.971], [3.512, 1.802, 17.72], [5.126, 7.998, 23.457], [3.377, 4.038, 23.074], [0.918, 9.136, 12.411], [5.128, 1.375, 21.971], [3.302, 7.041, 17.894], [1.655, 6.898, 19.901], [1.44, 4.074, 19.141], [3.375, 2.787, 21.488], [6.629, 7.98, 16.06], [8.771, 4.143, 19.202], [1.63, 5.186, 23.508], [3.376, 0.26, 21.686], [8.626, 6.631, 21.989], [1.626, 2.745, 23.442], [5.152, 4.223, 19.646], [7.584, 3.222, 15.991], [8.627, 10.442, 23.505], [10.377, 5.515, 21.696], [6.857, 3.103, 19.372], [10.375, 9.295, 23.084], [3.336, 8.347, 19.378], [7.26, 9.691, 14.75], [5.126, 2.744, 23.443], [10.369, 2.79, 21.49], [6.916, 8.408, 19.429], [5.127, 5.184, 23.507], [10.391, 8.004, 19.431], [10.367, 8.042, 21.502], [8.624, 7.999, 23.464], [8.509, 1.643, 19.817], [6.875, 2.788, 21.489], [5.174, 0.837, 15.867], [8.626, 1.378, 21.974], [8.534, 5.755, 17.874], [5.129, 6.627, 21.985], [6.878, 4.037, 23.077], [8.581, 6.867, 19.867], [10.446, 1.507, 17.95], [0.299, 4.716, 14.308], [5.102, 0.442, 17.965], [3.376, 9.294, 23.08], [6.878, 5.514, 21.694], [1.628, 10.44, 23.502], [10.386, 2.868, 19.418], [5.125, 10.44, 23.503], [1.624, 7.999, 23.456], [8.628, 5.186, 23.509], [10.304, 2.394, 14.599], [3.374, 3.138, 19.284], [6.877, 9.293, 23.083], [1.76, 1.636, 19.846], [1.627, 6.628, 21.985], [6.877, 0.26, 21.689], [3.374, 8.038, 21.5], [6.698, 9.558, 17.461], [10.3, 6.773, 15.088], [3.505, 9.605, 17.534], [3.312, 7.828, 15.881], [1.436, 9.323, 19.149], [1.753, 5.725, 18.103], [9.093, 4.489, 16.439], [1.796, 0.548, 18.004], [9.562, 4.711, 12.707], [3.514, 2.044, 13.316], [5.181, 1.66, 19.73], [0.581, 0.556, 14.315], [9.566, 8.873, 14.191], [8.356, 7.03, 15.957], [6.727, 2.879, 12.78], [5.146, 9.489, 19.517], [5.961, 3.39, 14.87], [8.539, 0.569, 17.828], [5.946, 0.864, 13.342], [3.96, 2.766, 15.222]]}, "structure_after_r2SCAN": {"cell_angstrom": [10.5, 10.5, 29.0], "elements": "O Si Si Si O O O Si O O O Si Si O Si O Si Si Si O Si O O Si O O O Si Si O O O O O Si O O Si O O Si O O O O Si O O Si O O O O Si O Si O O O Si Si O O Si O O O O O O O O O O O O O O O Hf O O O Hf O O O Hf O O Hf O Hf O O O O Hf O O O Hf O O Hf O O Hf Hf Hf O O O Hf O Hf O O O O O Hf Hf Hf Hf O O O Hf Hf O O Hf O O O Hf Hf Hf O Hf O O O Yb O Yb O Mg O Yb Mg O O O O O Yb O O Yb O Yb", "tags": "0011110000011011100100011010011000111010011111001101010011111000110111101221211111121212122121112112222112212112212122121212211112221222112122211111111111111111111", "positions_angstrom": [[3.377, 3.662, 6.168], [4.443, 4.417, 7.152], [6.924, 6.3, 9.331], [0.707, 9.784, 13.879], [7.575, 7.788, 13.158], [2.658, 7.411, 12.207], [4.053, 10.207, 8.617], [3.452, 9.07, 7.614], [10.32, 10.194, 5.982], [0.429, 7.787, 7.265], [9.6, 4.135, 7.479], [1.861, 4.74, 14.572], [4.73, 10.151, 10.103], [0.727, 4.237, 5.524], [5.74, 10.528, 14.132], [3.989, 0.872, 10.844], [1.107, 7.846, 11.745], [1.226, 7.245, 8.613], [0.24, 4.218, 8.598], [5.408, 6.812, 12.199], [5.361, 7.169, 7.096], [0.87, 9.965, 8.436], [9.397, 2.346, 5.491], [8.256, 9.288, 13.256], [0.608, 1.233, 10.375], [4.699, 8.564, 6.71], [7.767, 1.952, 10.897], [9.644, 3.925, 5.892], [10.428, 0.563, 9.112], [4.366, 8.688, 10.736], [8.975, -0.05, 9.536], [4.219, 6.012, 7.029], [7.773, 5.666, 8.124], [6.551, 6.678, 6.104], [0.74, 2.674, 11.07], [4.747, 3.381, 11.268], [10.407, 3.769, 10.128], [0.819, 9.331, 6.936], [1.467, 8.746, 14.886], [2.749, 7.837, 8.451], [1.814, 3.294, 6.371], [7.588, 7.099, 10.569], [5.268, 6.678, 15.529], [1.914, 6.143, 15.441], [6.862, 1.878, 17.179], [4.055, 7.235, 11.379], [6.019, 4.172, 6.759], [0.948, 5.666, 8.709], [7.795, 0.394, 10.573], [6.345, 10.312, 10.074], [9.992, 1.498, 7.858], [0.038, 6.936, 12.546], [1.41, 1.772, 5.96], [4.603, 4.561, 10.108], [2.364, 9.515, 6.486], [7.235, 5.285, 6.614], [3.228, 4.583, 13.808], [2.319, 2.989, 11.026], [0.857, 7.775, 10.14], [3.589, 2.192, 11.678], [7.026, 6.671, 12.058], [4.112, 3.984, 8.676], [5.928, 7.349, 8.624], [10.37, 1.303, 6.277], [6.155, 5.021, 9.978], [0.128, 2.808, 12.529], [1.483, 3.366, 7.969], [8.319, 10.043, 11.901], [1.634, 3.303, 15.385], [7.623, 5.224, 12.338], [3.768, 5.91, 10.448], [8.346, 4.826, 5.498], [5.019, 9.048, 14.304], [3.465, 5.523, 21.008], [10.464, 0.272, 21.005], [10.464, 6.7, 17.175], [6.963, 8.05, 20.818], [8.52, 3.37, 13.744], [6.854, 4.496, 17.044], [5.144, 5.712, 17.487], [5.206, 6.944, 19.179], [6.956, 6.993, 17.351], [8.893, 9.242, 18.406], [10.464, 4.049, 22.394], [3.715, 4.391, 16.99], [8.713, 2.755, 22.765], [8.714, 1.516, 15.34], [1.714, 1.386, 21.288], [3.552, 1.773, 17.113], [5.213, 8.008, 22.773], [3.465, 4.048, 22.39], [1.035, 9.41, 12.327], [5.216, 1.385, 21.288], [3.467, 7.017, 17.313], [1.744, 6.911, 19.233], [1.548, 4.093, 18.492], [3.463, 2.796, 20.804], [6.771, 7.904, 15.443], [8.8, 4.151, 18.753], [1.718, 5.195, 22.824], [3.464, 0.27, 21.002], [8.714, 6.641, 21.305], [1.713, 2.755, 22.758], [5.212, 4.227, 18.997], [7.516, 3.157, 15.516], [8.714, 10.452, 22.822], [10.465, 5.525, 21.012], [6.931, 3.13, 18.783], [10.463, 9.305, 22.4], [3.402, 8.37, 18.733], [7.299, 9.857, 14.45], [5.214, 2.754, 22.76], [10.457, 2.8, 20.807], [6.969, 8.375, 18.766], [5.215, 5.194, 22.823], [10.482, 7.989, 18.762], [10.455, 8.052, 20.819], [8.711, 8.009, 22.78], [8.639, 1.63, 19.163], [6.963, 2.798, 20.805], [5.221, 0.894, 15.392], [8.714, 1.388, 21.29], [8.653, 5.666, 17.312], [5.216, 6.637, 21.301], [6.966, 4.047, 22.393], [8.702, 6.828, 19.186], [10.493, 1.57, 17.202], [0.311, 4.884, 14.03], [5.168, 0.42, 17.419], [3.464, 9.303, 22.397], [6.966, 5.523, 21.01], [1.715, 10.45, 22.819], [10.465, 2.887, 18.718], [5.213, 10.45, 22.82], [1.711, 8.009, 22.772], [8.716, 5.196, 22.826], [10.301, 2.626, 14.609], [3.426, 3.121, 18.639], [6.964, 9.303, 22.399], [1.783, 1.631, 19.143], [1.714, 6.638, 21.302], [6.965, 0.27, 21.005], [3.462, 8.048, 20.816], [6.744, 9.509, 16.926], [10.465, 6.974, 14.772], [3.602, 9.595, 16.942], [3.442, 7.902, 15.32], [1.484, 9.31, 18.416], [1.884, 5.745, 17.466], [9.323, 4.066, 16.166], [1.817, 0.517, 17.2], [9.541, 4.748, 12.561], [3.432, 1.864, 13.212], [5.214, 1.666, 19.127], [0.779, 0.763, 14.472], [9.661, 9.139, 14.075], [8.44, 6.765, 15.431], [6.771, 3.001, 12.414], [5.205, 9.473, 18.94], [5.923, 3.42, 14.425], [8.582, 0.542, 17.243], [6.031, 0.95, 12.876], [3.934, 2.863, 14.978]]}, "run_times": ["melt and quench of 2 cells with the learned potential PET-MAD, 64 runs (163 atoms): 2,110 to 5,695 s each on 4 vCPUs (AMD EPYC, Intel Xeon).", "r²SCAN relaxation in VASP, 128 runs (163 atoms): 940 to 15,876 s each on 16 vCPUs (AMD EPYC, Intel Xeon).", "HSE06 single point in VASP, 4 runs (163 atoms): 1,570 to 2,206 s each on 16 vCPUs (AMD EPYC)."]}